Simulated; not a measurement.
{"formula": "Y2FeGa8", "space_group": "P4/mmm", "property": "relaxed structure and formation energy", "method": {"name": "r²SCAN", "program": "dft", "known_error": "On magnetic metals in our tests, it missed measured formation enthalpies by 0.08 eV per atom and volumes by 2% on average. Its competing phases and elements may have used any of our builds. Put on one zero, their energies agreed within 0.13 meV per atom in nine of ten, but about one magnetic run in fifty ended in another state."}, "notes": ["A learned potential took the relaxation's first steps, and DFT finished it. No distortion of lower symmetry was looked for, except any that an order of spins or orbitals brings, so the crystal may be unstable against one.", "The hull is built from a list of measured and predicted phases of these elements, in the same method. Most of those were relaxed by a learned potential and then loosely by DFT, which in a few left the potential's cell as it was.", "In our tests the cohesive energies of 22 transition metals missed by 0.4 eV per atom on average, and a compound carries its elements' errors in proportion.", "The states at the Fermi level are averaged over about 0.1 eV.", "A label such as Ga1 counts that element's sites, in the structure's order.", "The formation energy is relative to hcp Y (ferromagnetic in r²SCAN, unlike the real metal; the moments lower that metal by about 40 meV per Y atom), ferromagnetic bcc Fe and α-Ga.", "Our list of phases has no other structure of this formula, so none was compared.", "r²SCAN puts the magnetic metals Cr, Fe and Co too low in energy beside many of their compounds, so one that has been made can seem unstable, most of all where that element is among its competing phases. In our tests, the formation energies of CoSb, Co₂P, Zr₂Co, HfCo₂, FeGe, FeSi and Cr₃Si lay about 0.1 to 0.2 eV per atom above measured ones, but those of Pt's alloys with Cr or Fe (CrPt₃, FePt, FePt₃ and Fe₃Pt) lay about as far below.", "r²SCAN can give a metal moments that are too large, or that the real one lacks, and can choose the wrong order."], "values": {"formation_energy_eV_per_atom": -0.434, "energy_above_hull_meV_per_atom": 30, "cohesive_energy_eV_per_atom": 3.67, "band_gap_eV": 0.0, "states_at_fermi_level_per_eV_per_atom": 0.33, "unenhanced_sommerfeld_coefficient_mJ_per_K2_per_mol_of_atoms": 0.78, "density_g_per_cm3": 6.63, "volume_Å3_per_atom": 18.03, "magnetic_order": "antiferromagnetic", "kind_of_order_is_decided_in_this_method": true, "net_moment_μB_per_formula_unit": 0.0, "dimensions_of_bonding": 3, "is_polar": false, "nearest_neighbours_Å": {"Fe–Ga": 2.48, "Ga–Ga": 2.6, "Y–Ga": 2.99}, "neighbours": {"Y": "12 Ga (8 at 2.99 and 4 at 3.01 Å)", "Fe": "8 Ga at 2.48 Å [cube]", "Ga1": "8 Ga (4 at 2.99 and 4 at 3.02 Å) and 4 Y at 3.01 Å [cuboctahedron]", "Ga2": "8 Ga (4 at 2.98 and 4 at 3.02 Å) and 4 Y at 2.99 Å [cuboctahedron]", "Ga3": "2 Fe at 2.48 Å, 7 Ga (1 at 2.60, 2 at 2.98 and 4 at 2.99 Å) and 2 Y at 2.99 Å"}, "shortest_distances_of_other_pairs_Å": {"Y–Fe": 3.42}, "lowest_mixture_of_other_formulas": [{"formula": "Y2Ga5", "space_group": "C2/m", "share_of_atoms": 0.636, "formation_energy_eV_per_atom": -0.669, "structure_is_by_analogy": true}, {"formula": "FeGa3", "space_group": "P4_2/mnm", "share_of_atoms": 0.364, "formation_energy_eV_per_atom": -0.103, "structure_is_from": "the Materials Project"}], "energy_above_that_mixture_meV_per_atom": 30}, "structure": {"cell": {"a": 4.222, "c": 11.124}, "sites": [["Y", "2g", 0, 0, 0.3074], ["Fe", "1a", 0, 0, 0], ["Ga", "2e", 0, 0.5, 0.5], ["Ga", "2h", 0.5, 0.5, 0.3058], ["Ga", "4i", 0, 0.5, 0.1168]], "relaxed_in": "r²SCAN", "before_relaxation": {"source": "a calculated one from the Alexandria database", "space_group": "P4/mmm", "cell": {"a": 4.231, "c": 11.219}, "sites": [["Y", "2g", 0, 0, 0.3048], ["Fe", "1a", 0, 0, 0], ["Ga", "2e", 0, 0.5, 0.5], ["Ga", "2h", 0.5, 0.5, 0.3059], ["Ga", "4i", 0, 0.5, 0.1146]]}}, "notes_on_the_results": {"notes": ["The relaxed crystal is itself among the listed phases, one built by analogy."]}, "run_times": {"relaxation_and_ground_state": ["The learned potential PET-OMat, first guess at the structure, which DFT may not use (11 atoms): 7 s on 4 vCPUs (Intel Xeon).", "r²SCAN single point, 6 runs (11 atoms): from 12 s (256 k-points, light settings) to 28 s (256 k-points, spin-polarised, light settings) on 4 vCPUs (AMD EPYC), summing to 1.9 min.", "r²SCAN single point, 10 runs (spin-polarised): from 12 s to 26 s (both of those: 22 atoms, 128 k-points, light settings) on 16 vCPUs (AMD EPYC), summing to 2.8 min.", "r²SCAN relaxation, 4 runs (spin-polarised): from 15 s (11 atoms, 196 k-points, 5 steps) to 33 s (22 atoms, 243 k-points, 4 steps) on 16 vCPUs (AMD EPYC), summing to 89 s.", "r²SCAN single point with band energies (22 atoms, 243 k-points, bands at 60 k-points, spin-polarised): 36 s on 16 vCPUs (AMD EPYC).", "Together these used 87 vCPU-minutes."]}}